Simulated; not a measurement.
{"formula": "TaNi6Cu", "space_group": "P-6m2", "property": "plasma frequency and Fermi velocity", "method": {"name": "r²SCAN", "program": "The DFT code and BoltzTraP2 26.3.1", "known_error": "In our tests on 28 metals, its plasma frequencies missed the measured ones by 13% in the median and were mostly too high, most of all in the magnets Fe and FeSn, at 1.7 and 2.6 times the measured."}, "notes": ["BoltzTraP2 interpolated the bands from 2921 irreducible k-points. The sums over the Fermi surface are at 300 K, without spin–orbit coupling. The plasma frequency is Drude's, unscreened. All electrons are taken to have one mean free path λ, which isn't calculated. Correlations that make electrons heavier are left out."], "values": {"plasma_frequency_eV": 2.47, "rms_fermi_velocity_1e5_m_per_s": 2.1, "resistivity_times_mean_free_path_1e-16_ohm_m2": 20.2, "lowest_plasma_frequency_eV": 2.46, "highest_plasma_frequency_eV": 2.49, "resistivity_times_mean_free_path_along_best_axis_1e-16_ohm_m2": 18.0, "resistivity_times_mean_free_path_along_worst_axis_1e-16_ohm_m2": 21.5}, "structure": {"cell": {"a": 5.082, "c": 4.065}, "sites": [["Ta", "1a", 0, 0, 0], ["Ni", "3j", 0.4996, 0.5004, 0], ["Ni", "3k", 0.8273, 0.1727, 0.5], ["Cu", "1d", "1/3", "2/3", 0.5]], "relaxed_in": "r²SCAN", "starting_structure": "a calculated one from the Alexandria database"}, "ground_state": {"method": "r²SCAN", "program": "dft", "energy_above_hull_meV_per_atom": 70, "magnetic_order": "none"}, "notes_on_the_results": {"notes": ["The plasma frequency is 2.46 eV in the ab plane and 2.49 along c, with a root mean square of 2.47. On their own k-mesh, these sums have 0.60 states per eV and atom at the Fermi level.", "The resistivity times λ is 21.5 × 10⁻¹⁶ Ω m² in the ab plane and 18.0 along c, with a harmonic mean of 20.2."]}, "run_times": {"this_property": ["r²SCAN single point with band energies, 2 runs (8 atoms, 640 k-points): 22 s (bands at 84 k-points) and 32 s (bands at 189 k-points) on 4 vCPUs (Intel Xeon).", "r²SCAN single point with band energies, 10 runs (8 atoms, 640 k-points): from 11 s (bands at 320 k-points) to 58 s (bands at 974 k-points) on 16 vCPUs, summing to 4.0 min.", "BoltzTraP2, band interpolation and Boltzmann transport, 5 runs (8 atoms, 9 bands): from 5 s (84 irreducible k-points) to 76 s (2,921 irreducible k-points) on 4 vCPUs (Intel Xeon), summing to 1.8 min.", "Together these used 75 vCPU-minutes."]}}